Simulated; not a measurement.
{"material": "amorphous SiO₂/largely crystalline HfO₂ with an oxide layer of 75% Sn and 25% Na", "family": "dipole layers between amorphous silica and largely crystalline hafnia", "design": {"dopant": "Na", "codopant": "Sn", "share": 75}, "added_cations_1e14_per_cm2": {"Na": 1.81, "Sn": 5.44}, "method": "Learned potentials made this structure. NEP89 quenched the two films, and PET-MAD relaxed them, and then, with every mass set to 25 u, melted the middle of the stack at 5000 K, held it at 3200 K for 4.5 ps, cooled it to 1400 K in 9 ps and then to 100 K, and relaxed it. r²SCAN at 500 eV (PAW, Γ point, dipole correction) then relaxed it for up to 12 steps, towards 0.12 eV/Å. Atoms tagged 0 stayed where the potentials put them, and those tagged 2 moved as one body. The undoped stacks' and crystalline oxides' values were calculated beforehand in the DFT code, with the same PAW files. A threshold shift is the vacuum step of a blank, which is the same stack with a layer of HfO₂, less this stack's.", "check_against_measurements": "This method missed its check: for six elements, differences between mean shifts were 0.32 V off, where 0.25 was allowed and predicting no change gives 0.44. That supports a large change's direction, and not its size. The other quantities are unchecked. No measured shift was compared for Na. No measured shift was compared for Sn.", "limits": "There is no silicon channel, gate metal or fixed charge, and the layer was put at the interface by hand. The potentials have no explicit long-range electrostatics. PET-MAD's energies favour large dipoles more than r²SCAN's do, so it probably exaggerates differences between layers. The slab's free faces can set its gap. The melt's height is fixed by an assumed volume for each oxide, which the added thickness mostly repeats.", "note": "This is one small glass. Its step scatters from glass to glass by 0.6 to 1.2 V, depending on the layer, so only the mean of many is a prediction. A state's shares are as the DFT code divides it among the atoms, and another division would give other shares.", "zero_of_the_shifts": "The blank only adds HfO₂ to HfO₂, which should shift nothing, yet its vacuum step lies 0.26 ± 0.05 V from that of the stack with no layer, for an unknown cause. So the zero of these shifts is unsure by about that much, and those from the blank were mostly more negative than the measured ones.", "threshold_shift_of_all_cells_V": {"mean": -0.454, "standard_error": 0.077, "cells": 123, "mean_from_the_stack_with_no_layer": -0.196}, "r2SCAN": {"vacuum_step_hafnia_less_silica_eV": -0.785, "slab_gap_eV": 2.2, "highest_filled_state_shares": {"Si": 0.06, "O": 0.93, "Hf": 0.0, "Na": 0.01, "Sn": 0.0}, "lowest_empty_state_shares": {"Si": 0.04, "O": 0.59, "Hf": 0.02, "Na": 0.01, "Sn": 0.35}, "threshold_shift_V": -0.998, "largest_force_left_eV_per_angstrom": 0.077, "dopants": {"Na": {"effective_coordination_number": 5.36, "oxygen_bond_angstrom": 2.452, "share_of_its_oxygens_on_Si": 0.91, "share_of_its_oxygens_on_Hf": 0.0}, "Sn": {"effective_coordination_number": 4.68, "oxygen_bond_angstrom": 2.007, "share_of_its_oxygens_on_Si": 0.6, "share_of_its_oxygens_on_Hf": 0.3}}, "Si_O_Si_bridges": 41, "oxygens_on_one_Si": 15, "O_O_bonds": 0}, "structure_from_the_learned_potentials": {"cell_angstrom": [10.5, 10.5, 29.0], "elements": "Si Si Si O O Si O Si O O O O O Si O Si O Si O O O Si O O Si O O O O O Si Si Si O Si Si O Si O O O O Si O Si O O O O O Si Si O O O Si Si O O O Si O O Si O O O O O O O O O O Hf O Hf Hf Hf O O Hf O O O O O O Hf Hf O Hf Hf O O Hf Hf O O Hf Hf Hf O O O Hf O Hf O Hf Hf O O O O O Hf O O Hf O O O O O O O O O O Hf O O O O O Hf O O Hf O O O Hf O O Na O O Sn Sn Sn Sn O O O O Sn O Na O O O O Sn", "tags": "011111111000010101011101111100100011001111100111110000000001000010010111211122221121122112212122121221212111221211121122111121211211222121222221111111111111111111111", "positions_angstrom": [[6.223, 4.49, 6.66], [6.101, 4.215, 9.763], [8.539, 2.656, 10.66], [4.622, 5.296, 16.31], [10.06, 8.428, 11.051], [2.231, 5.772, 9.906], [0.867, 5.136, 9.334], [7.941, 4.55, 15.119], [3.079, 2.532, 12.121], [4.187, 0.811, 6.009], [7.568, 8.087, 6.111], [6.368, 3.982, 8.188], [7.666, 4.291, 5.912], [4.253, 9.184, 14.575], [9.73, 7.758, 7.592], [4.508, 2.17, 11.468], [4.166, 2.169, 8.203], [6.541, 9.267, 12.258], [9.373, 4.705, 7.846], [8.734, 2.121, 12.153], [5.558, 1.853, 12.601], [1.41, 10.032, 13.316], [4.89, 8.663, 6.464], [1.114, 1.074, 13.69], [8.96, 7.476, 11.733], [5.821, 5.769, 10.084], [8.119, 6.922, 10.465], [6.936, 10.233, 10.967], [3.679, 10.112, 8.303], [10.27, 10.38, 7.32], [7.447, 0.102, 9.474], [9.988, 9.17, 8.334], [6.169, 7.696, 6.92], [6.127, 0.39, 8.485], [6.591, 7.174, 10.029], [2.648, 4.007, 12.599], [9.416, 6.224, 5.563], [9.2, 7.764, 6.057], [9.937, 3.287, 10.234], [3.392, 5.937, 8.894], [2.004, 6.803, 13.693], [2.552, 4.986, 11.327], [1.086, 8.658, 10.59], [8.571, 9.499, 9.011], [10.389, 3.931, 8.859], [5.833, 8.054, 11.175], [8.199, 1.52, 9.564], [7.425, 3.813, 10.6], [2.003, 7.333, 10.595], [1.292, 5.458, 15.835], [9.216, 4.729, 6.216], [3.746, 9.859, 6.683], [6.428, 7.874, 8.543], [5.076, 3.48, 6.054], [2.205, 9.547, 6.142], [0.645, 10.102, 5.986], [0.906, 2.618, 6.317], [0.977, 9.071, 8.954], [0.717, 1.18, 5.515], [4.921, 3.37, 10.459], [3.995, 2.358, 6.583], [5.842, 6.102, 6.622], [2.51, 2.918, 6.191], [4.596, 0.791, 8.966], [4.309, 0.842, 10.531], [0.59, 2.769, 7.937], [10.373, 3.712, 5.64], [1.629, 9.743, 11.691], [10.183, 8.895, 5.291], [6.896, 3.704, 14.231], [2.75, 9.512, 14.064], [3.701, 4.653, 13.646], [9.774, 4.376, 21.886], [0.595, 2.936, 16.454], [7.926, 4.459, 18.416], [0.828, 2.95, 19.297], [1.025, 0.241, 22.179], [6.274, 8.15, 23.276], [2.77, 2.903, 23.279], [6.274, 9.624, 21.887], [4.446, 2.994, 19.919], [9.79, 1.66, 19.623], [6.273, 1.651, 21.694], [1.035, 0.47, 20.065], [6.056, 8.254, 17.608], [4.522, 1.607, 23.652], [1.024, 1.612, 23.652], [4.497, 0.498, 19.91], [6.226, 1.749, 19.545], [9.774, 2.905, 23.279], [2.775, 9.626, 21.893], [9.867, 6.961, 19.538], [6.271, 2.902, 23.278], [9.969, 8.35, 18.013], [1.024, 6.86, 23.652], [9.777, 8.154, 23.28], [4.425, 9.754, 18.063], [2.774, 1.654, 21.693], [4.474, 7.515, 14.937], [4.524, 0.24, 22.178], [4.521, 5.488, 22.172], [8.121, 9.655, 18.099], [6.277, 6.9, 21.69], [4.547, 5.759, 20.009], [8.02, 1.607, 23.65], [1.052, 9.6, 18.468], [6.364, 5.806, 18.079], [2.757, 1.885, 19.487], [8.025, 6.857, 23.645], [1.023, 5.493, 22.176], [6.234, 7.204, 19.605], [1.02, 4.054, 23.705], [8.036, 0.436, 20.03], [6.165, 3.259, 18.178], [2.734, 5.701, 18.098], [4.522, 4.048, 23.7], [1.145, 4.364, 17.786], [1.047, 5.774, 20.041], [9.78, 1.656, 21.695], [2.774, 8.152, 23.279], [2.694, 0.452, 18.059], [4.573, 9.902, 15.954], [8.104, 9.219, 16.107], [2.68, 8.453, 17.922], [8.022, 4.049, 23.701], [8.019, 5.772, 20.064], [9.776, 9.626, 21.892], [4.541, 8.317, 19.644], [9.809, 5.37, 18.164], [6.273, 4.374, 21.887], [2.749, 7.099, 19.549], [7.48, 6.123, 15.168], [4.525, 6.855, 23.645], [2.772, 6.903, 21.692], [9.784, 6.906, 21.693], [9.803, 0.395, 18.041], [8.023, 5.488, 22.174], [7.959, 8.241, 19.534], [2.771, 4.376, 21.89], [8.024, 0.238, 22.179], [4.526, 9.297, 23.703], [8.022, 9.298, 23.704], [1.026, 9.302, 23.709], [4.486, 4.416, 18.418], [0.086, 9.182, 13.849], [5.194, 9.244, 13.227], [3.848, 8.031, 9.16], [1.167, 3.891, 13.353], [2.946, 3.223, 17.903], [5.987, 6.804, 16.269], [3.135, 5.899, 15.132], [0.15, 2.524, 14.636], [0.375, 5.737, 13.968], [7.266, 10.456, 13.446], [1.07, 8.278, 19.952], [9.445, 4.363, 14.425], [8.937, 1.42, 14.748], [7.292, 1.966, 13.467], [8.218, 2.914, 19.598], [4.126, 6.672, 12.16], [8.159, 3.922, 16.548], [7.921, 8.335, 12.694], [9.626, 6.327, 12.601], [6.329, 0.292, 18.105], [8.862, 9.862, 14.486]]}, "structure_after_r2SCAN": {"cell_angstrom": [10.5, 10.5, 29.0], "elements": "Si Si Si O O Si O Si O O O O O Si O Si O Si O O O Si O O Si O O O O O Si Si Si O Si Si O Si O O O O Si O Si O O O O O Si Si O O O Si Si O O O Si O O Si O O O O O O O O O O Hf O Hf Hf Hf O O Hf O O O O O O Hf Hf O Hf Hf O O Hf Hf O O Hf Hf Hf O O O Hf O Hf O Hf Hf O O O O O Hf O O Hf O O O O O O O O O O Hf O O O O O Hf O O Hf O O O Hf O O Na O O Sn Sn Sn Sn O O O O Sn O Na O O O O Sn", "tags": "011111111000010101011101111100100011001111100111110000000001000010010111211122221121122112212122121221212111221211121122111121211211222121222221111111111111111111111", "positions_angstrom": [[6.223, 4.49, 6.66], [6.132, 4.189, 9.769], [8.556, 2.636, 10.619], [4.758, 5.027, 16.072], [10.121, 8.298, 10.994], [2.263, 5.708, 9.84], [0.84, 5.149, 9.339], [7.97, 4.416, 14.867], [3.058, 2.475, 12.008], [4.187, 0.811, 6.009], [7.568, 8.087, 6.111], [6.368, 3.982, 8.188], [7.666, 4.291, 5.912], [4.283, 9.024, 14.506], [9.73, 7.758, 7.592], [4.517, 2.086, 11.47], [4.166, 2.169, 8.203], [6.546, 9.2, 12.204], [9.373, 4.705, 7.846], [8.709, 2.001, 12.072], [5.475, 1.702, 12.661], [1.453, 9.929, 13.278], [4.89, 8.663, 6.464], [1.177, 0.976, 13.624], [8.992, 7.379, 11.668], [5.795, 5.738, 10.054], [8.128, 6.846, 10.408], [6.939, 10.229, 10.955], [3.679, 10.112, 8.303], [10.27, 10.38, 7.32], [7.445, 0.103, 9.463], [9.988, 9.17, 8.334], [6.169, 7.696, 6.92], [6.127, 0.39, 8.485], [6.598, 7.12, 10.0], [2.658, 3.942, 12.512], [9.416, 6.224, 5.563], [9.2, 7.764, 6.057], [9.972, 3.246, 10.227], [3.385, 5.794, 8.776], [2.013, 6.713, 13.708], [2.591, 4.959, 11.267], [1.137, 8.592, 10.547], [8.571, 9.499, 9.011], [10.389, 3.931, 8.859], [5.871, 8.019, 11.127], [8.179, 1.533, 9.504], [7.492, 3.84, 10.569], [2.102, 7.297, 10.494], [1.293, 5.21, 15.728], [9.216, 4.729, 6.216], [3.746, 9.859, 6.683], [6.428, 7.874, 8.543], [5.076, 3.48, 6.054], [2.205, 9.547, 6.142], [0.645, 10.102, 5.986], [0.906, 2.618, 6.317], [0.977, 9.071, 8.954], [0.717, 1.18, 5.515], [5.024, 3.268, 10.481], [3.995, 2.358, 6.583], [5.842, 6.102, 6.622], [2.51, 2.918, 6.191], [4.596, 0.791, 8.966], [4.316, 0.775, 10.523], [0.59, 2.769, 7.937], [10.373, 3.712, 5.64], [1.685, 9.647, 11.659], [10.183, 8.895, 5.291], [6.925, 3.661, 13.91], [2.77, 9.382, 14.049], [3.683, 4.551, 13.59], [9.886, 3.957, 21.628], [0.56, 2.698, 16.363], [8.013, 4.104, 18.151], [0.942, 2.583, 19.131], [1.137, -0.178, 21.921], [6.386, 7.73, 23.018], [2.882, 2.484, 23.02], [6.386, 9.204, 21.629], [4.56, 2.611, 19.654], [9.907, 1.282, 19.369], [6.385, 1.232, 21.435], [1.128, 0.064, 19.811], [6.151, 7.959, 17.432], [4.634, 1.187, 23.393], [1.135, 1.192, 23.393], [4.608, 0.121, 19.681], [6.345, 1.411, 19.305], [9.885, 2.486, 23.02], [2.887, 9.207, 21.634], [9.941, 6.601, 19.282], [6.382, 2.482, 23.02], [10.053, 7.986, 17.771], [1.136, 6.44, 23.394], [9.888, 7.735, 23.022], [4.534, 9.435, 17.9], [2.886, 1.234, 21.435], [4.483, 7.353, 14.872], [4.635, -0.18, 21.92], [4.633, 5.068, 21.913], [8.224, 9.306, 17.913], [6.388, 6.48, 21.431], [4.65, 5.364, 19.745], [8.131, 1.187, 23.391], [1.155, 9.228, 18.21], [6.49, 5.496, 17.822], [2.844, 1.531, 19.257], [8.136, 6.437, 23.387], [1.135, 5.073, 21.917], [6.34, 6.828, 19.387], [1.131, 3.634, 23.447], [8.178, 0.035, 19.777], [6.263, 2.918, 17.929], [2.88, 5.426, 17.761], [4.634, 3.628, 23.441], [1.235, 4.093, 17.694], [1.18, 5.342, 19.705], [9.891, 1.236, 21.436], [2.886, 7.732, 23.02], [2.785, 0.117, 17.838], [4.688, 9.749, 15.845], [8.165, 8.92, 15.912], [2.811, 8.114, 17.676], [8.134, 3.63, 23.442], [8.103, 5.373, 19.818], [9.888, 9.207, 21.633], [4.638, 7.937, 19.45], [9.859, 5.045, 17.917], [6.384, 3.954, 21.628], [2.875, 6.749, 19.298], [7.582, 6.0, 14.959], [4.637, 6.435, 23.387], [2.884, 6.484, 21.433], [9.896, 6.486, 21.434], [9.919, 0.034, 17.772], [8.134, 5.069, 21.916], [8.071, 7.851, 19.317], [2.882, 3.956, 21.632], [8.135, -0.182, 21.92], [4.638, 8.877, 23.445], [8.134, 8.879, 23.446], [1.138, 8.882, 23.45], [4.596, 4.049, 18.153], [0.126, 9.083, 13.786], [5.172, 9.081, 13.137], [3.84, 7.899, 8.945], [1.17, 3.792, 13.218], [3.01, 2.918, 17.701], [6.067, 6.555, 16.068], [3.142, 5.733, 15.132], [0.15, 2.405, 14.517], [0.405, 5.613, 13.891], [7.196, 10.333, 13.435], [1.172, 7.872, 19.679], [9.489, 4.205, 14.249], [8.953, 1.266, 14.617], [7.274, 1.83, 13.391], [8.327, 2.519, 19.292], [3.917, 6.862, 12.179], [8.108, 3.671, 16.247], [7.98, 8.296, 12.609], [9.634, 6.231, 12.551], [6.45, -0.023, 17.894], [8.865, 9.715, 14.341]]}, "run_times": ["melt and quench of 2 cells with the learned potential PET-MAD, 64 runs (165 atoms): 2,116 to 9,102 s each on 4 vCPUs (AMD EPYC, Intel Xeon).", "r²SCAN relaxation, 128 runs (165 atoms): 138 to 1,027 s each on 16 vCPUs (AMD EPYC, Intel Xeon).", "HSE06 single point, 4 runs (165 atoms): 750 to 912 s each on 16 vCPUs (Intel Xeon)."]}